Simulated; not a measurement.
{"formula": "LiLa2MoO6", "space_group": "P2_1/c", "property": "lattice thermal conductivity", "of": {"temperature_K": 300}, "method": {"name": "the phonons' Boltzmann equation with three-phonon, four-phonon and isotope scattering but none by spins, and wave-like tunnelling between branches, on forces from r²SCAN+U", "program": "The DFT code, phono3py 4.13 and FourPhonon 1.3, with our own scripts for the force constants", "known_error": "Our test against measurement left out runs that failed such a check."}, "notes": ["Those differ slightly, which adds to the error of any difference between the runs, and can by itself fail a check.", "The forces are those of the ferromagnetic state that was calculated, at 0 K. Heat that the spins carry is left out, and so is their scattering of phonons. That scattering would lower the lattice's part, above all where the spins are disordered. In our test at 300 K, MnF₂, MnO and MnTe, and NiO and Fe₂O₃ with a U, came out at 0.7 to 1.4 times their measured conductivities, but Cr₂O₃ at 3.4 times.", "Wavevectors q are in the reciprocal axes of the conventional cell.", "The remaining notes are on the crystal's structure and ground state.", "The gap in r²SCAN+U may be too narrow, but a U on Mo or W can also open a gap in a crystal that is really a metal.", "r²SCAN+U can choose the wrong magnetic order, or give one to a crystal that really has none.", "A U can give moments to a compound with one d electron that really has none, as it does the metal SrVO₃, and VO₂, whose ions really pair."], "caution": "Some of these results are doubtful; see the notes after them.", "structure": {"cell": {"a": 5.585, "b": 5.666, "c": 9.655, "beta": 124.3}, "sites": [["Li", "2a", 0, 0, 0], ["La", "4e", 0.2359, 0.0512, 0.7445], ["Mo", "2d", 0.5, 0, 0.5], ["O", "4e", 0.1636, 0.1939, 0.4541], ["O", "4e", 0.269, 0.7228, 0.4537], ["O", "4e", 0.3444, 0.0242, 0.2562]], "relaxed_in": "r²SCAN+U (U = 2.7 eV on Mo)", "starting_structure": "a measured one from the Crystallography Open Database"}, "values": {"conductivity_W_per_m_K": null}, "ground_state": {"method": "r²SCAN+U", "program": "dft", "energy_above_hull_meV_per_atom": 0, "magnetic_order": "ferromagnetic"}, "notes_on_the_results": {"notes": ["The conductivity isn't settled, since the fitted force constants miss the cubic forces by 28.7%, where the limit is 25%. That is a failure of the fit, which in a magnet or a metal can come of the electrons changing their state as the atoms move.", "The solution itself came to 2.11 W/(m K), as a mean over directions. That and the figures below may be far off, and count as no values. The force constants were fitted to the forces in 68 randomly displaced supercells, with Born charges found by perturbation theory with PBEsol+U, on the crystal as relaxed in that, with a U of 4.38 eV on Mo.", "By direction, the solution came to 2.19 W/(m K) along a, 1.79 along b and 2.28 along c, and its principal values are 1.79, 2.19 and 2.34. The lowest lies along b.", "The heat capacity is 2.66 MJ/(m³ K). In displacements as large as classical thermal motion's, the cubic forces are 17% of the harmonic ones. The strongest bonds set that figure, which says little of a loosely held atom. Over all the modes, most of which carry little heat, the phonons' widths are on average 4.6% of their frequencies. Four-phonon collisions make 4% of the scattering of those that carry the heat.", "Half of the heat is carried by phonons below 53 cm⁻¹, and nine tenths below 266, in a spectrum that reaches 715. Half is carried by free paths of over 16 nm, in modes that hold 0.65% of the heat capacity. Half is carried by phonons that are faster than 2.5 km/s, and half by those that live longer than 6.5 ps. These medians follow whichever modes still carry the heat, so more scattering can raise them.", "By frequency, in steps of 50 cm⁻¹ from zero, the shares of the heat are 45, 36, 6, 2, 1, 1, 1, 1, 1 and 1%, with 5% above 500. By branch, counted from the lowest at each wavevector, the first 6 carry 19, 27, 25, 3, 3 and 2%, and the other 54 together 21%.", "These are the 8 modes with the largest shares of the heat on this mesh of 315 wavevectors, each with its number of equivalent wavevectors, its frequency, speed and lifetime, and their joint share: branch 3 at q = (1/9, 0, 0), ×2, 46 cm⁻¹, 5.4 km/s, 12 ps, 4.0%; branch 3 at q = (1/9, 0, −1/5), ×2, 41 cm⁻¹, 5.1 km/s, 13 ps, 3.5%; branch 2 at q = (0, 1/7, 0), ×2, 30 cm⁻¹, 3.4 km/s, 21 ps, 3.1%; branch 3 at q = (1/9, 1/7, −1/5), ×4, 56 cm⁻¹, 4.5 km/s, 6.6 ps, 2.8%; branch 3 at q = (1/9, 1/7, 0), ×4, 57 cm⁻¹, 4.3 km/s, 7.0 ps, 2.7%; branch 3 at q = (0, 1/7, 1/5), ×4, 62 cm⁻¹, 4.4 km/s, 6.8 ps, 2.7%; branch 3 at q = (0, 0, 1/5), ×2, 46 cm⁻¹, 5.2 km/s, 8.7 ps, 2.7%; branch 2 at q = (1/9, 1/7, −1/5), ×4, 36 cm⁻¹, 3.0 km/s, 12 ps, 2.3%. The modes nearest Γ also stand for the longer waves that the mesh misses, so their shares, and those of the lowest frequencies, depend on the mesh.", "It would be 3% higher without four-phonon scattering, the same with one isotope of each element, and the same by relaxation times, which treat every collision as resisting the flow. Tunnelling between modes gives 24% of it, or 0.50 W/(m K), which is left out of the shares of the heat above. Our own correction for the longest sound waves, which phono3py's mesh samples poorly, gives 13% of the conductivity. In grains of 100 nm, whose walls scatter every phonon, it is 1.80 W/(m K), or 85% as much. That includes 0.50 W/(m K) of tunnelling, which was calculated again with the walls' scattering added to the modes' widths. Of the heat in those grains, tunnelling aside, half is carried below 57 cm⁻¹ and nine tenths below 329, and the lowest three branches carry 65%. With tunnelling, the conductivity within such a grain is 1.85 W/(m K) along a, 1.57 along b and 1.93 along c. Tunnelling isn't calculated again for the mean values without four-phonon scattering and with one isotope of each element, but is held at 0.50 W/(m K).", "By the fitted force constants, the lowest optical mode at Γ is 74 cm⁻¹, with 70% of its kinetic energy on La, 18% on Mo and 12% on O; and the lowest mode of the waves that double the cell, at q = (1/2, 1/2, 1/2), is 46 cm⁻¹, with 78% of its kinetic energy on La, 11% on O and 11% on Mo. A mode can be low because its atoms are heavy, so these shares needn't show which atom is held most loosely.", "At 300 K its phonons are strongly damped. Heat then also shifts their frequencies, which is left out, and can change the value by a third or more.", "A separate calculation of its harmonic spectrum, by frozen waves, found no imaginary mode at its own wavevectors."]}, "run_times": {"this_property": ["Drawing of randomly displaced supercells: 2 s on 4 vCPUs (Intel Xeon).", "r²SCAN+U single point, 20 runs (spin-polarised): from 36 s (60 atoms, 2×2×2 k-mesh) to 4.0 min (100 atoms, 2×2×2 k-mesh) on 16 vCPUs, summing to 46 min.", "r²SCAN+U single point, 46 runs (spin-polarised): from 84 s (60 atoms, 2×2×2 k-mesh) to 11 min (100 atoms, 4 k-points) on 4 vCPUs, summing to 3.3 h.", "r²SCAN+U single point, 6 runs (100 atoms, spin-polarised): from 5 s (4 k-points) to 13 s (6 k-points) on one H100 GPU, summing to 41 s.", "r²SCAN+U single point, 2 runs (100 atoms, 6 k-points, spin-polarised): 3.3 to 7.8 min each on 16 vCPUs (AMD EPYC).", "PBEsol+U single point, 5 runs (20 atoms, spin-polarised): from 10 s (24 k-points, light settings) to 51 s (150 k-points) on 4 vCPUs, summing to 1.8 min.", "PBEsol+U search for the lowest filling of the orbitals, 2 runs (20 atoms, 12 k-points, spin-polarised, light settings): 11 s to 3.0 min each on 4 vCPUs (Intel Xeon 6975P-C).", "PBEsol+U relaxation (20 atoms, 36 k-points, spin-polarised, 8 steps): 32 s on 4 vCPUs (AMD EPYC 9R45).", "PBEsol+U single point with band energies, 4 runs (20 atoms, 150 k-points, spin-polarised): from 37 s (bands at 98 k-points) to 51 s (bands at 31 k-points) on 4 vCPUs, summing to 2.8 min.", "PBEsol+U DFPT permittivity and Born charges with their ground state (20 atoms, 96 k-points, 384-point k-mesh for the field's response in a reduced basis, spin-polarised): 2.8 min on one H100 GPU.", "phono3py and FourPhonon, phonon Boltzmann transport with three-phonon scattering and randomly sampled four-phonon processes, after a fit of force constants to given forces (20 atoms, 315 three-phonon q-points): 5.2 min on 16 vCPUs (AMD EPYC).", "Together these used 31 vCPU-hours and 3.4 min of an H100."]}}